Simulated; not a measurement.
{"formula": "BaCu2Si", "space_group": "R3m", "property": "band gap", "method": {"name": "HSE06, without phonons or spin–orbit coupling", "program": "dft", "known_error": "In our tests HSE06 closed several narrow gaps, of up to 0.3 eV, and an optical one of 0.75 eV. A zero can also be false where the real crystal has a lower symmetry."}, "structure": {"cell": {"a": 4.15, "c": 17.397}, "sites": [["Ba", "3a", 0, 0, 0], ["Cu", "3a", 0, 0, 0.1821], ["Cu", "3a", 0, 0, 0.4971], ["Si", "3a", 0, 0, 0.809]], "relaxed_in": "r²SCAN", "starting_structure": "a calculated one from the Alexandria database"}, "values": {"band_gap_eV": 0.0}, "ground_state": {"method": "r²SCAN", "program": "dft", "energy_above_hull_meV_per_atom": 39, "band_gap_eV": 0.0, "magnetic_order": "none"}, "notes_on_the_results": {"notes": ["The remaining notes are on the crystal's structure and ground state.", "The crystal lies 39 meV per atom above another structure of this formula, one from Alexandria in space group P6_3/mmc."]}, "run_times": {"this_property": ["HSE06 single point with band energies (4 atoms, 196 k-points, bands at 4 k-points): 30 s on 16 vCPUs (Intel Xeon)."]}}